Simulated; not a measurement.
{"material": "amorphous SiO₂/largely crystalline HfO₂ with an oxide layer of 50% Sc and 50% Zr", "family": "dipole layers between amorphous silica and largely crystalline hafnia", "design": {"dopant": "Sc", "codopant": "Zr", "share": 50}, "added_cations_1e14_per_cm2": {"Sc": 3.63, "Zr": 3.63}, "method": "Learned potentials made this structure. NEP89 quenched the two films, and PET-MAD relaxed them, and then, with every mass set to 25 u, melted the middle of the stack at 5000 K, held it at 3200 K for 4.5 ps, cooled it to 1400 K in 9 ps and then to 100 K, and relaxed it. r²SCAN at 500 eV (PAW, Γ point, dipole correction) then relaxed it for up to 12 steps, towards 0.12 eV/Å. Atoms tagged 0 stayed where the potentials put them, and those tagged 2 moved as one body. The undoped stacks' and crystalline oxides' values were calculated beforehand in the DFT code, with the same PAW files. A threshold shift is the vacuum step of a blank, which is the same stack with a layer of HfO₂, less this stack's.", "check_against_measurements": "This method missed its check: for six elements, differences between mean shifts were 0.32 V off, where 0.25 was allowed and predicting no change gives 0.44. That supports a large change's direction, and not its size. The other quantities are unchecked. Measured with Sc alone, in other stacks: −0.05 V for a whole film of its oxide, with fixed charge taken out (Adachi et al., ECS Transactions 11(4), 157, 2007). No measured shift was compared for Zr.", "limits": "There is no silicon channel, gate metal or fixed charge, and the layer was put at the interface by hand. The potentials have no explicit long-range electrostatics. PET-MAD's energies favour large dipoles more than r²SCAN's do, so it probably exaggerates differences between layers. The slab's free faces can set its gap. The melt's height is fixed by an assumed volume for each oxide, which the added thickness mostly repeats.", "note": "This is one small glass. Its step scatters from glass to glass by 0.6 to 1.2 V, depending on the layer, so only the mean of many is a prediction. A state's shares are as the DFT code divides it among the atoms, and another division would give other shares.", "zero_of_the_shifts": "The blank only adds HfO₂ to HfO₂, which should shift nothing, yet its vacuum step lies 0.26 ± 0.05 V from that of the stack with no layer, for an unknown cause. So the zero of these shifts is unsure by about that much, and those from the blank were mostly more negative than the measured ones. This layer's mean shift is negative from the blank and positive from the stack with no layer, so the calculation doesn't show which way it moves a threshold.", "threshold_shift_of_all_cells_V": {"mean": -0.01, "standard_error": 0.059, "cells": 127, "mean_from_the_stack_with_no_layer": 0.251}, "r2SCAN": {"vacuum_step_hafnia_less_silica_eV": -1.963, "slab_gap_eV": 4.166, "highest_filled_state_shares": {"Si": 0.01, "O": 0.94, "Hf": 0.01, "Zr": 0.03, "Sc": 0.01}, "lowest_empty_state_shares": {"Si": 0.0, "O": 0.39, "Hf": 0.56, "Zr": 0.02, "Sc": 0.02}, "threshold_shift_V": -0.059, "largest_force_left_eV_per_angstrom": 0.608, "dopants": {"Sc": {"effective_coordination_number": 4.56, "oxygen_bond_angstrom": 2.069, "share_of_its_oxygens_on_Si": 0.67, "share_of_its_oxygens_on_Hf": 0.28}, "Zr": {"effective_coordination_number": 5.19, "oxygen_bond_angstrom": 2.098, "share_of_its_oxygens_on_Si": 0.52, "share_of_its_oxygens_on_Hf": 0.38}}, "Si_O_Si_bridges": 38, "oxygens_on_one_Si": 20, "O_O_bonds": 0}, "structure_from_the_learned_potentials": {"cell_angstrom": [10.5, 10.5, 29.0], "elements": "Si O Si O Si O Si Si O O O Si O Si O O O Si O O O O Si O Si O O O O Si O O O O O O Si Si Si Si Si O O O O O Si O O O O O O O O O Si O O O Si Si O O O Si O Si O O Si Si O O Hf Hf O O Hf O Hf O O O O Hf Hf O Hf O Hf O O Hf O O O O O Hf O Hf O O O O Hf O O O O Hf O O Hf O O Hf Hf O O Hf O Hf Hf O Hf O O O Hf O O O Hf O O O O O O Hf Hf O O O O O O O O O Zr O O Sc O O Zr O Sc O Sc Zr Sc Zr", "tags": "0101000011111101111111011001100100101110100001111000001000010100110100101212211221211221122211122111212111112212111122111222121212212212221212221111111111111111111111", "positions_angstrom": [[3.743, 9.258, 7.445], [5.123, 6.054, 12.516], [0.996, 9.025, 6.604], [3.481, 1.208, 10.737], [5.669, 6.847, 7.611], [3.729, 0.395, 7.659], [1.188, 6.043, 6.284], [9.689, 3.949, 6.053], [8.498, 8.084, 10.637], [10.118, 3.954, 12.535], [6.919, 0.938, 19.639], [8.719, 1.327, 9.51], [1.42, 7.822, 10.62], [0.778, 4.139, 11.48], [6.398, 7.084, 9.036], [5.635, 4.637, 16.231], [4.645, 7.068, 15.367], [9.62, 4.566, 15.284], [0.315, 4.653, 10.057], [9.014, 0.046, 10.417], [7.22, 6.719, 13.83], [1.801, 5.493, 12.016], [3.985, 4.706, 6.406], [8.698, 2.576, 10.544], [2.199, 0.101, 16.233], [5.349, 4.508, 5.48], [6.988, 3.467, 7.314], [1.504, 2.701, 11.249], [1.552, 0.529, 12.714], [10.188, 5.199, 8.719], [9.614, 4.097, 7.68], [7.353, 1.32, 13.156], [8.946, 6.193, 9.003], [3.477, 3.138, 6.644], [8.218, 5.002, 16.055], [4.702, 2.614, 8.726], [6.699, 5.78, 12.618], [0.514, 7.062, 14.715], [4.604, 2.321, 10.378], [4.295, 1.884, 7.341], [6.188, 0.54, 12.318], [2.595, 9.152, 6.296], [4.532, 5.652, 7.656], [8.241, 4.316, 5.348], [0.747, 9.041, 8.214], [4.262, 3.668, 11.179], [1.8, 7.238, 12.079], [9.357, 9.655, 12.815], [0.692, 7.79, 13.216], [8.18, 1.117, 6.309], [0.695, 7.567, 5.937], [9.844, 1.242, 8.319], [0.072, 10.287, 6.116], [0.232, 5.026, 5.467], [1.466, 10.434, 10.21], [2.716, 5.594, 5.881], [6.854, 4.629, 6.162], [5.634, 1.477, 6.529], [7.288, 1.22, 8.72], [5.899, 1.615, 11.101], [9.772, 1.103, 6.667], [8.467, 9.466, 11.474], [5.046, 8.304, 7.109], [3.22, 8.6, 8.838], [7.412, 5.854, 11.16], [7.776, 6.832, 9.922], [6.85, 6.189, 6.672], [1.736, 8.997, 9.503], [0.929, 5.877, 7.895], [10.278, 2.436, 5.869], [1.962, 1.096, 11.256], [7.044, 1.832, 7.224], [9.044, 3.148, 17.925], [3.069, 2.947, 21.64], [6.115, 0.205, 16.788], [1.82, 6.439, 23.226], [5.923, 4.694, 23.65], [9.652, 6.42, 18.051], [3.118, 9.832, 19.396], [0.674, 4.69, 23.652], [1.821, 2.941, 23.226], [1.108, 2.543, 18.437], [8.318, 2.941, 21.64], [3.59, 1.238, 19.838], [6.384, 2.937, 18.06], [9.732, 8.189, 22.122], [7.07, 2.942, 23.227], [4.274, 6.515, 18.05], [2.81, 3.069, 19.431], [0.676, 8.19, 23.646], [4.483, 8.193, 22.122], [5.597, 9.943, 21.836], [4.221, 4.671, 19.982], [5.55, 4.766, 18.368], [1.662, 4.752, 19.752], [0.676, 1.192, 23.649], [8.317, 6.444, 21.639], [4.88, 10.456, 13.094], [9.985, 5.869, 14.416], [5.702, 8.099, 18.529], [3.116, 4.695, 23.598], [8.238, 6.396, 19.552], [0.346, 6.438, 21.836], [3.606, 3.848, 17.647], [4.224, 8.171, 20.009], [0.111, 8.158, 15.833], [8.224, 9.898, 19.516], [4.68, 9.838, 18.093], [0.348, 2.942, 21.836], [3.067, 9.941, 21.638], [9.528, 8.138, 19.921], [9.733, 4.69, 22.123], [1.711, 6.296, 17.709], [6.984, 4.707, 19.786], [10.081, 1.32, 17.605], [1.726, 8.187, 19.536], [8.367, 1.195, 23.598], [1.819, 9.94, 23.223], [0.306, 8.114, 18.026], [9.441, 1.243, 19.805], [0.693, 0.703, 15.892], [9.733, 1.192, 22.122], [5.925, 1.192, 23.651], [7.069, 6.442, 23.225], [7.834, 2.718, 19.597], [3.118, 8.192, 23.597], [2.802, 6.442, 19.513], [3.117, 1.193, 23.591], [7.202, 9.296, 17.782], [8.364, 4.693, 23.595], [4.483, 4.693, 22.123], [9.505, 4.727, 20.0], [8.368, 8.192, 23.598], [8.317, 9.943, 21.641], [0.204, 4.618, 18.294], [5.597, 2.942, 21.838], [3.068, 6.442, 21.639], [5.926, 8.194, 23.649], [6.976, 8.109, 20.003], [0.344, 9.941, 21.836], [6.807, 6.473, 17.883], [4.485, 1.192, 22.12], [7.071, 9.942, 23.227], [5.596, 6.444, 21.835], [6.882, 9.687, 11.746], [0.336, 4.267, 16.294], [5.91, 1.906, 15.593], [3.38, 1.168, 16.389], [6.944, 4.213, 13.044], [3.463, 4.222, 14.666], [2.551, 9.569, 15.003], [9.805, 9.889, 18.091], [7.462, 3.022, 16.221], [1.992, 6.504, 14.968], [3.179, 7.804, 12.658], [4.212, 2.888, 15.904], [8.134, 1.123, 16.754], [9.014, 3.141, 14.702], [4.244, 8.848, 14.105], [5.714, 9.432, 15.45], [0.44, 9.959, 13.864], [1.959, 9.818, 17.667], [3.76, 4.767, 12.659], [3.326, 5.776, 16.144], [6.66, 6.341, 15.644], [8.333, 2.938, 12.502]]}, "structure_after_r2SCAN": {"cell_angstrom": [10.5, 10.5, 29.0], "elements": "Si O Si O Si O Si Si O O O Si O Si O O O Si O O O O Si O Si O O O O Si O O O O O O Si Si Si Si Si O O O O O Si O O O O O O O O O Si O O O Si Si O O O Si O Si O O Si Si O O Hf Hf O O Hf O Hf O O O O Hf Hf O Hf O Hf O O Hf O O O O O Hf O Hf O O O O Hf O O O O Hf O O Hf O O Hf Hf O O Hf O Hf Hf O Hf O O O Hf O O O Hf O O O O O O Hf Hf O O O O O O O O O Zr O O Sc O O Zr O Sc O Sc Zr Sc Zr", "tags": "0101000011111101111111011001100100101110100001111000001000010100110100101212211221211221122211122111212111112212111122111222121212212212221212221111111111111111111111", "positions_angstrom": [[3.743, 9.258, 7.445], [5.348, 6.462, 12.532], [0.996, 9.025, 6.604], [3.47, 1.365, 10.762], [5.669, 6.847, 7.611], [3.729, 0.395, 7.659], [1.188, 6.043, 6.284], [9.689, 3.949, 6.053], [8.23, 7.79, 10.932], [9.737, 4.032, 12.176], [6.945, -0.072, 18.911], [8.725, 0.994, 9.44], [1.3, 7.694, 10.506], [0.608, 3.949, 11.379], [6.398, 7.084, 9.036], [5.719, 3.652, 15.78], [4.81, 6.303, 15.176], [9.76, 3.824, 14.989], [0.34, 4.383, 9.88], [9.007, -0.517, 9.933], [7.578, 6.542, 13.809], [1.642, 5.209, 11.862], [3.985, 4.706, 6.406], [8.768, 2.005, 10.691], [2.276, -0.692, 15.968], [5.349, 4.508, 5.48], [6.988, 3.467, 7.314], [1.276, 2.483, 11.388], [1.8, 0.323, 12.762], [10.188, 5.199, 8.719], [9.614, 4.097, 7.68], [7.086, 1.408, 13.393], [8.946, 6.193, 9.003], [3.477, 3.138, 6.644], [8.31, 4.036, 15.748], [4.702, 2.614, 8.726], [6.837, 5.84, 12.568], [0.631, 6.484, 14.504], [4.587, 2.476, 10.397], [4.295, 1.884, 7.341], [6.099, 0.534, 12.354], [2.595, 9.152, 6.296], [4.532, 5.652, 7.656], [8.241, 4.316, 5.348], [0.747, 9.041, 8.214], [4.29, 3.897, 11.09], [1.661, 6.896, 11.866], [9.5, 9.624, 12.546], [0.604, 7.371, 13.062], [8.18, 1.117, 6.309], [0.695, 7.567, 5.937], [9.844, 1.242, 8.319], [0.072, 10.287, 6.116], [0.232, 5.026, 5.467], [1.547, 10.337, 10.262], [2.716, 5.594, 5.881], [6.854, 4.629, 6.162], [5.634, 1.477, 6.529], [7.288, 1.22, 8.72], [5.865, 1.797, 11.261], [9.772, 1.103, 6.667], [8.49, 9.334, 11.331], [5.046, 8.304, 7.109], [3.22, 8.6, 8.838], [7.342, 5.508, 11.032], [7.706, 6.662, 9.927], [6.85, 6.189, 6.672], [1.727, 8.929, 9.49], [0.929, 5.877, 7.895], [10.278, 2.436, 5.869], [2.004, 1.003, 11.318], [7.044, 1.832, 7.224], [9.15, 2.198, 17.536], [3.049, 1.958, 21.218], [6.212, -0.443, 16.82], [1.8, 5.45, 22.804], [5.903, 3.705, 23.228], [9.716, 5.447, 17.691], [3.163, 8.878, 19.049], [0.653, 3.701, 23.231], [1.8, 1.952, 22.804], [1.153, 1.566, 18.096], [8.298, 1.952, 21.218], [3.711, 0.29, 19.485], [6.495, 1.955, 17.58], [9.712, 7.2, 21.7], [7.05, 1.953, 22.805], [4.341, 5.541, 17.692], [2.9, 2.091, 18.962], [0.656, 7.201, 23.224], [4.462, 7.204, 21.7], [5.577, 8.954, 21.415], [4.279, 3.654, 19.545], [5.605, 3.756, 17.871], [1.729, 3.773, 19.328], [0.655, 0.203, 23.227], [8.297, 5.456, 21.218], [4.877, 10.154, 12.936], [10.129, 5.249, 14.364], [5.718, 7.141, 18.03], [3.096, 3.706, 23.176], [8.237, 5.408, 19.117], [0.326, 5.449, 21.415], [3.633, 3.002, 17.168], [4.275, 7.184, 19.59], [0.247, 7.467, 15.69], [8.245, 8.866, 19.093], [4.716, 8.92, 17.788], [0.328, 1.953, 21.414], [3.047, 8.952, 21.216], [9.543, 7.146, 19.537], [9.713, 3.701, 21.701], [1.769, 5.428, 17.326], [7.004, 3.726, 19.344], [10.131, 0.381, 17.291], [1.784, 7.232, 19.201], [8.347, 0.206, 23.176], [1.799, 8.951, 22.801], [0.355, 7.172, 17.734], [9.421, 0.285, 19.453], [0.741, -0.122, 15.595], [9.713, 0.203, 21.7], [5.905, 0.203, 23.23], [7.049, 5.453, 22.803], [7.902, 1.812, 19.126], [3.097, 7.203, 23.175], [2.861, 5.476, 19.114], [3.097, 0.204, 23.169], [7.248, 8.329, 17.335], [8.344, 3.704, 23.173], [4.462, 3.704, 21.701], [9.502, 3.707, 19.592], [8.348, 7.203, 23.176], [8.297, 8.954, 21.219], [0.257, 3.637, 17.924], [5.576, 1.953, 21.416], [3.048, 5.453, 21.218], [5.906, 7.206, 23.227], [6.99, 7.111, 19.528], [0.324, 8.952, 21.414], [6.855, 5.485, 17.443], [4.465, 0.203, 21.699], [7.051, 8.953, 22.805], [5.576, 5.455, 21.413], [7.025, 9.939, 11.63], [0.472, 3.336, 15.924], [5.742, 1.001, 15.422], [3.259, 0.523, 16.233], [6.762, 4.286, 13.148], [3.562, 3.739, 14.216], [2.708, 8.872, 14.699], [9.82, 8.953, 17.768], [7.482, 2.03, 15.499], [2.145, 5.962, 14.578], [3.132, 7.182, 12.352], [4.125, 2.095, 15.353], [8.211, 0.27, 16.248], [9.176, 2.524, 14.114], [4.561, 8.276, 13.844], [5.632, 8.887, 15.282], [0.601, 9.57, 13.614], [1.985, 8.996, 17.376], [3.792, 5.075, 12.57], [3.372, 5.047, 15.805], [6.81, 5.364, 15.262], [8.082, 2.922, 12.282]]}, "run_times": ["melt and quench of 2 cells with the learned potential PET-MAD, 64 runs (166 atoms): 2,042 to 5,586 s each on 4 vCPUs (AMD EPYC, Intel Xeon).", "r²SCAN relaxation, 128 runs (166 atoms): 121 to 901 s each on 16 vCPUs (AMD EPYC, Intel Xeon).", "HSE06 single point, 4 runs (166 atoms): 577 to 1,641 s each on 16 vCPUs (AMD EPYC, Intel Xeon)."]}